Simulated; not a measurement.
{"formula": "MgAg2", "space_group": "Cmcm", "property": "plasma frequency and Fermi velocity", "method": {"name": "r²SCAN", "program": "The DFT code and BoltzTraP2 26.3.1", "known_error": "In our tests on 28 metals, its plasma frequencies missed the measured ones by 13% in the median and were mostly too high, most of all in the magnets Fe and FeSn, at 1.7 and 2.6 times the measured."}, "notes": ["BoltzTraP2 interpolated the bands from 6090 irreducible k-points. The sums over the Fermi surface are at 300 K, without spin–orbit coupling. The plasma frequency is Drude's, unscreened. All electrons are taken to have one mean free path λ, which isn't calculated. Correlations that make electrons heavier are left out."], "structure": {"cell": {"a": 3.23, "b": 14.177, "c": 4.641}, "sites": [["Mg", "4c", 0, 0.0981, 0.25], ["Ag", "4c", 0, 0.4332, 0.25], ["Ag", "4c", 0, 0.7658, 0.25]], "relaxed_in": "r²SCAN", "starting_structure": "a calculated one from the Alexandria database"}, "values": {"plasma_frequency_eV": 7.93, "rms_fermi_velocity_1e5_m_per_s": 12.1, "resistivity_times_mean_free_path_1e-16_ohm_m2": 9.87, "lowest_plasma_frequency_eV": 7.53, "highest_plasma_frequency_eV": 8.41, "resistivity_times_mean_free_path_along_best_axis_1e-16_ohm_m2": 8.86, "resistivity_times_mean_free_path_along_worst_axis_1e-16_ohm_m2": 11.2}, "ground_state": {"method": "r²SCAN", "program": "dft", "energy_above_hull_meV_per_atom": 20, "magnetic_order": "none"}, "notes_on_the_results": {"notes": ["The plasma frequency is 8.41 eV along c, 7.83 along a and 7.53 along b, with a root mean square of 7.93. On their own k-mesh, these sums have 0.29 states per eV and atom at the Fermi level.", "The resistivity times λ is 8.86 × 10⁻¹⁶ Ω m² along c, 9.84 along a and 11.2 along b, with a harmonic mean of 9.87.", "The remaining notes are on the crystal's structure and ground state.", "Another structure of this formula, one from the Materials Project in space group Cmcm too but with its atoms arranged differently, lies 6 meV per atom below the crystal."]}, "run_times": {"this_property": ["r²SCAN single point with band energies (6 atoms, 450 k-points, bands at 144 k-points): 17 s on 4 vCPUs (Intel Xeon).", "r²SCAN single point with band energies, 13 runs (6 atoms, 450 k-points): from 5 s (bands at 320 k-points) to 47 s (bands at 1,218 k-points) on 16 vCPUs, summing to 3.3 min.", "BoltzTraP2, band interpolation and Boltzmann transport, 4 runs (6 atoms, 4 bands): from 16 s (144 irreducible k-points) to 60 s (2,189 irreducible k-points) on 4 vCPUs (AMD EPYC), summing to 1.9 min.", "BoltzTraP2, band interpolation and Boltzmann transport (6 atoms, 4 bands, 6,090 irreducible k-points): 2.0 min on 32 vCPUs (Intel Xeon).", "Together these used 2.1 vCPU-hours."]}}